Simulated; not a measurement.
{"material": "amorphous C₆₄H₃₆ at 1.997 g/cm³", "family": "covalent amorphous films", "design": {"base": "C", "second": "H", "second_percent": 36, "third": null, "third_percent": 0, "fourth": null, "fourth_percent": 0, "packing": 76}, "nominal_atomic_percent": {"C": 64.0, "H": 36.0}, "method": "One cell of this glass, which learned potentials quenched from the melt and DFT then relaxed. One cell's values scatter about the glass's. Springs hindered gas molecules from forming while it was hot, and where there is Si they also hinder any O from bonding to C or H. The density is an input. So fast a quench leaves far more dangling bonds than a real film has, and the composition may really crystallise or unmix. VASP then calculated the cells in r²SCAN+rVV10 at one k-point, without spin. A cell counts as relaxed if no force is over 0.15 eV/Å. A learned potential proposes how the ions follow a strain or a field, and directions in which it slides are pinned. That can leave one cell's modulus a fifth too high. The moduli are Voigt's averages, an upper bound. Neighbours are counted within 0.4 Å of the sum of their covalent radii but not across four-membered rings, and their means are over the atoms other than hydrogen. The mean bond length averages each kind of bond's median, and leaves out bonds to hydrogen. The formation energy is from the elements' crystals and molecules, whose runs had their own cutoff and k-meshes, with no correction. The electrons' responses are plain r²SCAN's. The spectrum is of independent electrons on a finer mesh, with the empty bands raised by HSE06's shift. The index is at 633 nm, from ε∞ in a finite field, with that spectrum's dispersion. A defect's absorption can pull a cell's index below √ε∞.", "check_against_measurements": {"summary": "Against measurements on deposited films, at their measured densities, this method's mean error, and its root-mean-square error in a change, were: Young's modulus 15% high and 31% (9 cases, and 4 with no value); index 31% high and 76% (10 cases, and 7 with no value); dielectric constant κ 4% low and 23% (13 cases, and 1 with no value). Over amorphous materials of all sorts, they were 1% high and 2% for 50 bond lengths, and 1% high and 13% for 53 coordination numbers. The index did no better than predicting no change. No formation energy or thermal conductivity was compared.", "properties": {"Young's modulus": {"bar": "missed, with an error in a change of 31%, against a bar of 22% and 143% for predicting no change", "least_change_taken_as_resolved": "37%"}, "dielectric constant κ": {"bar": "missed, with an error in a change of 23%, against a bar of 15% and 40% for predicting no change", "least_change_taken_as_resolved": "27%"}, "mean bond length": {"bar": "missed, with an error in a change of 2.7% among films, against a bar of 2% and 22% for predicting no change", "least_change_taken_as_resolved": "4%"}, "mean coordination number": {"bar": "missed, with an error in a change of 13% (15% among films), against a bar of 10% and 69% for predicting no change", "least_change_taken_as_resolved": "17%"}}, "failed": {"refractive index": "an error in a change of 76%, against a bar of 3.5% and 18% for predicting no change"}}, "atoms_in_the_cell": {"C": 85, "H": 48}, "density_g_per_cm3": 1.997, "youngs_modulus_gpa": 158.661, "mean_coordination": 3.388, "mean_bond_length_angstrom": 1.469, "formation_energy_ev_per_atom": 0.213, "pressure_gpa": 8.296, "bulk_modulus_gpa": 123.093, "shear_modulus_gpa": 61.727, "failures": [], "structure_from_the_learned_potential": {"cubic_cell_side_angstrom": 9.616, "positions_angstrom": {"C": [[5.488, 7.343, 8.447], [7.005, 0.683, 5.035], [8.516, 7.247, 1.068], [8.118, 5.021, 3.471], [2.984, 8.279, 0.744], [6.915, 8.781, 1.943], [3.8, 9.087, 9.374], [4.152, 1.812, 4.933], [4.747, 3.541, 7.251], [5.916, 7.362, 4.785], [0.002, 7.113, 6.275], [6.615, 3.908, 1.452], [4.909, 4.382, 6.162], [8.992, 5.878, 4.307], [6.126, 0.668, 4.016], [0.229, 5.703, 5.63], [7.251, 4.798, 8.131], [7.038, 3.353, 8.323], [7.977, 3.641, 1.503], [8.256, 0.152, 0.124], [1.827, 8.052, 4.994], [2.944, 0.646, 8.802], [3.503, 4.804, 1.577], [7.278, 1.093, 9.424], [0.984, 3.82, 8.228], [4.423, 5.435, 4.116], [4.711, 0.68, 4.399], [9.279, 9.373, 2.309], [2.561, 4.433, 5.672], [2.021, 4.969, 1.851], [6.167, 7.738, 6.228], [0.746, 7.419, 7.562], [3.999, 9.073, 4.509], [0.053, 3.991, 9.261], [0.159, 2.008, 6.653], [4.544, 7.827, 4.336], [3.929, 4.683, 5.298], [9.498, 9.53, 5.398], [8.66, 4.074, 2.631], [8.337, 0.34, 4.625], [5.997, 4.681, 2.431], [7.766, 2.424, 9.044], [6.636, 5.495, 7.111], [5.927, 5.817, 4.541], [7.082, 3.651, 5.428], [0.088, 6.293, 0.855], [5.024, 9.561, 0.549], [5.127, 1.868, 8.702], [6.756, 5.313, 3.394], [6.646, 0.659, 6.423], [6.253, 4.87, 5.788], [1.145, 2.942, 7.176], [2.881, 1.872, 5.569], [2.047, 1.174, 0.279], [3.887, 5.061, 0.157], [3.763, 1.772, 8.305], [1.709, 5.476, 5.41], [8.323, 8.776, 1.245], [6.206, 7.428, 0.044], [2.592, 9.169, 4.897], [7.916, 5.622, 9.133], [3.536, 2.828, 7.428], [2.424, 3.071, 6.426], [0.724, 0.847, 5.914], [3.619, 6.714, 4.045], [4.545, 4.728, 2.731], [6.624, 8.869, 6.816], [2.513, 6.749, 5.119], [5.719, 2.973, 8.038], [6.92, 0.466, 2.757], [3.867, 3.484, 2.225], [2.079, 0.757, 5.509], [7.468, 6.753, 0.152], [5.844, 0.978, 9.448], [8.783, 2.98, 0.341], [0.298, 3.44, 3.049], [6.057, 6.768, 7.292], [4.25, 8.165, 8.24], [0.383, 8.163, 5.19], [9.227, 5.304, 9.583], [8.327, 0.31, 3.283], [2.653, 2.962, 2.884], [1.568, 3.851, 2.461], [1.207, 6.16, 1.62], [5.927, 8.469, 0.916]], "H": [[1.492, 7.025, 2.208], [4.95, 5.194, 0.005], [0.34, 8.64, 2.745], [9.224, 0.436, 9.347], [2.319, 0.248, 7.997], [8.548, 7.187, 6.457], [4.514, 2.793, 1.704], [2.754, 8.843, 1.651], [4.75, 2.695, 4.87], [9.057, 2.519, 6.001], [0.301, 0.527, 1.886], [6.952, 7.959, 2.653], [0.095, 6.263, 3.581], [1.166, 6.531, 8.022], [6.713, 7.833, 4.215], [3.423, 7.476, 8.03], [7.353, 1.172, 7.056], [6.017, 3.505, 0.659], [9.391, 2.182, 0.765], [3.375, 5.931, 9.378], [3.124, 6.85, 6.035], [0.409, 3.551, 4.135], [2.634, 1.31, 1.173], [0.076, 7.88, 8.286], [0.201, 2.358, 2.912], [3.552, 7.404, 1.049], [8.131, 3.881, 5.351], [1.689, 4.642, 8.181], [9.528, 7.839, 4.275], [3.567, 4.211, 9.185], [9.144, 1.638, 7.465], [5.667, 1.1, 6.591], [2.466, 1.902, 2.752], [6.764, 3.207, 4.492], [2.681, 3.092, 3.958], [6.818, 1.327, 2.09], [1.56, 8.117, 7.385], [3.17, 6.851, 3.064], [9.426, 4.952, 6.296], [4.354, 8.728, 7.311], [1.626, 2.131, 0.017], [1.268, 0.457, 0.489], [8.315, 6.685, 4.561], [2.054, 7.955, 0.29], [6.958, 8.75, 7.835], [8.238, 6.889, 2.075], [4.658, 0.421, 1.472], [6.965, 2.916, 6.199]]}}, "structure_relaxed_by_dft": {"cubic_cell_side_angstrom": 9.616, "positions_angstrom": {"C": [[5.535, 7.405, 8.414], [6.965, 0.682, 5.055], [8.541, 7.257, 1.085], [8.114, 5.003, 3.461], [2.961, 8.254, 0.716], [6.914, 8.779, 1.958], [3.787, 9.081, 9.367], [4.117, 1.814, 4.899], [4.742, 3.518, 7.235], [5.917, 7.37, 4.78], [0.012, 7.099, 6.274], [6.61, 3.909, 1.43], [4.902, 4.385, 6.166], [8.981, 5.857, 4.318], [6.092, 0.648, 4.031], [0.228, 5.684, 5.623], [7.231, 4.785, 8.161], [7.023, 3.343, 8.308], [7.975, 3.635, 1.473], [8.25, 0.18, 0.154], [1.78, 8.041, 4.903], [2.919, 0.649, 8.835], [3.514, 4.795, 1.559], [7.26, 1.1, 9.43], [1.062, 3.787, 8.27], [4.428, 5.431, 4.11], [4.675, 0.685, 4.394], [9.268, 9.41, 2.321], [2.549, 4.41, 5.647], [2.032, 4.976, 1.852], [6.215, 7.73, 6.22], [0.802, 7.427, 7.532], [3.963, 9.067, 4.493], [0.055, 4.022, 9.222], [0.147, 1.995, 6.684], [4.533, 7.831, 4.36], [3.921, 4.679, 5.295], [9.463, 9.52, 5.412], [8.66, 4.068, 2.607], [8.296, 0.334, 4.647], [5.997, 4.677, 2.419], [7.748, 2.422, 9.018], [6.649, 5.489, 7.134], [5.925, 5.813, 4.539], [7.08, 3.647, 5.427], [0.137, 6.341, 0.792], [5.006, 9.548, 0.547], [5.111, 1.859, 8.7], [6.754, 5.307, 3.387], [6.619, 0.651, 6.456], [6.25, 4.868, 5.798], [1.154, 2.933, 7.198], [2.83, 1.857, 5.538], [2.131, 1.226, 0.372], [3.916, 5.074, 0.143], [3.747, 1.746, 8.283], [1.701, 5.451, 5.372], [8.319, 8.789, 1.259], [6.197, 7.416, 0.066], [2.54, 9.161, 4.811], [7.887, 5.586, 9.197], [3.524, 2.795, 7.408], [2.422, 3.05, 6.413], [0.691, 0.834, 5.918], [3.609, 6.698, 4.035], [4.552, 4.72, 2.725], [6.697, 8.861, 6.834], [2.481, 6.727, 5.045], [5.707, 2.95, 8.015], [6.891, 0.463, 2.773], [3.874, 3.479, 2.222], [2.042, 0.75, 5.47], [7.445, 6.714, 0.219], [5.824, 0.973, 9.451], [8.769, 3.006, 0.284], [0.297, 3.437, 3.038], [6.096, 6.784, 7.282], [4.255, 8.195, 8.206], [0.349, 8.15, 5.175], [9.249, 5.329, 9.541], [8.302, 0.335, 3.299], [2.656, 2.977, 2.893], [1.577, 3.874, 2.483], [1.202, 6.176, 1.627], [5.917, 8.456, 0.929]], "H": [[1.406, 6.996, 2.314], [4.979, 5.268, 0.024], [0.363, 8.697, 2.744], [9.232, 0.458, 9.393], [2.236, 0.253, 8.073], [8.564, 7.153, 6.497], [4.52, 2.771, 1.713], [2.712, 8.804, 1.628], [4.69, 2.713, 4.79], [9.044, 2.53, 6.05], [0.262, 0.589, 1.898], [6.95, 7.951, 2.666], [0.064, 6.273, 3.585], [1.221, 6.537, 8.0], [6.715, 7.827, 4.196], [3.47, 7.449, 8.029], [7.305, 1.224, 7.066], [6.002, 3.51, 0.639], [9.441, 2.249, 0.697], [3.362, 5.921, 9.353], [3.025, 6.886, 6.007], [0.378, 3.5, 4.134], [2.791, 1.301, 1.228], [0.166, 7.921, 8.271], [0.218, 2.357, 2.856], [3.522, 7.373, 1.027], [8.13, 3.884, 5.323], [1.823, 4.572, 8.251], [9.451, 7.848, 4.271], [3.661, 4.207, 9.157], [9.155, 1.599, 7.501], [5.603, 1.011, 6.626], [2.439, 1.914, 2.788], [6.736, 3.198, 4.499], [2.706, 3.131, 3.964], [6.759, 1.338, 2.126], [1.625, 8.109, 7.309], [3.215, 6.853, 3.026], [9.429, 4.931, 6.297], [4.3, 8.778, 7.282], [1.761, 2.222, 0.152], [1.316, 0.564, 0.637], [8.286, 6.65, 4.587], [2.04, 7.929, 0.238], [7.171, 8.708, 7.795], [8.338, 6.924, 2.11], [4.65, 0.413, 1.478], [6.986, 2.903, 6.197]]}}, "run_times": ["melt and quenches on learned NEPs in LAMMPS, and an anneal on PET-MAD-S 1.6, 6 runs (133 to 134 atoms): 9,859 to 14,069 s each on 4 vCPUs (AMD EPYC).", "r²SCAN+rVV10 relaxation in VASP, 5 runs (133 to 134 atoms): 375 to 841 s each on 16 vCPUs (AMD EPYC, Intel Xeon).", "r²SCAN response to a field in VASP, with no result, 2 runs: 50 to 346 s each on 16 vCPUs (AMD EPYC, Intel Xeon).", "r²SCAN+rVV10 elastic constants in VASP, 5 runs (133 to 134 atoms): 751 to 1,592 s each on 16 vCPUs (AMD EPYC, Intel Xeon).", "HSE06 levels in VASP, 3 runs (133 to 134 atoms): 65 to 921 s each on 16 vCPUs (AMD EPYC, Intel Xeon).", "r²SCAN optical spectrum in VASP, 3 runs (133 to 134 atoms): 309 to 435 s each on 16 vCPUs (AMD EPYC).", "r²SCAN response to a field in VASP (134 atoms): 2,471 s on 16 vCPUs (AMD EPYC).", "a step, with no result: 3,736 s on 16 vCPUs (Intel Xeon)."]}